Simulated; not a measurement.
{"material": "amorphous SiO₂/largely crystalline HfO₂ with an oxide layer of 50% Cs and 50% Hg", "family": "dipole layers between amorphous silica and largely crystalline hafnia", "design": {"dopant": "Hg", "codopant": "Cs", "share": 50}, "added_cations_1e14_per_cm2": {"Cs": 3.63, "Hg": 3.63}, "method": "Learned potentials made this structure. NEP89 quenched the two films, and PET-MAD relaxed them, and then, with every mass set to 25 u, melted the middle of the stack at 5000 K, held it at 3200 K for 4.5 ps, cooled it to 1400 K in 9 ps and then to 100 K, and relaxed it. r²SCAN at 500 eV (PAW, Γ point, dipole correction) then relaxed it for up to 12 steps, towards 0.12 eV/Å. Atoms tagged 0 stayed where the potentials put them, and those tagged 2 moved as one body. The undoped stacks' and crystalline oxides' values were calculated beforehand in the DFT code, with the same PAW files. A threshold shift is the vacuum step of a blank, which is the same stack with a layer of HfO₂, less this stack's.", "check_against_measurements": "This method missed its check: for six elements, differences between mean shifts were 0.32 V off, where 0.25 was allowed and predicting no change gives 0.44. That supports a large change's direction, and not its size. The other quantities are unchecked. No measured shift was compared for Cs. No measured shift was compared for Hg.", "limits": "There is no silicon channel, gate metal or fixed charge, and the layer was put at the interface by hand. The potentials have no explicit long-range electrostatics. PET-MAD's energies favour large dipoles more than r²SCAN's do, so it probably exaggerates differences between layers. The slab's free faces can set its gap. The melt's height is fixed by an assumed volume for each oxide, which the added thickness mostly repeats.", "note": "This is one small glass. Its step scatters from glass to glass by 0.6 to 1.2 V, depending on the layer, so only the mean of many is a prediction. A state's shares are as the DFT code divides it among the atoms, and another division would give other shares.", "zero_of_the_shifts": "The blank only adds HfO₂ to HfO₂, which should shift nothing, yet its vacuum step lies 0.26 ± 0.05 V from that of the stack with no layer, for an unknown cause. So the zero of these shifts is unsure by about that much, and those from the blank were mostly more negative than the measured ones.", "threshold_shift_of_all_cells_V": {"mean": -1.656, "standard_error": 0.107, "cells": 99, "mean_from_the_stack_with_no_layer": -1.392}, "r2SCAN": {"vacuum_step_hafnia_less_silica_eV": 0.428, "slab_gap_eV": 2.373, "highest_filled_state_shares": {"O": 0.83, "Si": 0.0, "Hf": 0.04, "Hg": 0.12, "Cs": 0.02}, "lowest_empty_state_shares": {"O": 0.54, "Si": 0.04, "Hf": 0.04, "Hg": 0.33, "Cs": 0.04}, "threshold_shift_V": -2.431, "largest_force_left_eV_per_angstrom": 0.114, "dopants": {"Cs": {"effective_coordination_number": 6.11, "oxygen_bond_angstrom": 3.071, "share_of_its_oxygens_on_Si": 0.43, "share_of_its_oxygens_on_Hf": 0.62}, "Hg": {"effective_coordination_number": 2.73, "oxygen_bond_angstrom": 2.1, "share_of_its_oxygens_on_Si": 0.18, "share_of_its_oxygens_on_Hf": 0.73}}, "Si_O_Si_bridges": 46, "oxygens_on_one_Si": 4, "O_O_bonds": 0}, "structure_from_the_learned_potentials": {"cell_angstrom": [10.5, 10.5, 31.0], "elements": "O O Si O Si Si Si O O O O Si O O O O O O O Si O Si O Si O Si Si O O Si O Si O O O O O Si O O Si O Si Si O O Si O O O O Si Si O O O Si O Si O O O O O O O O Si O Si Si O Hf O O Hf O Hf O O Hf O Hf O O O O O Hf Hf O O Hf O O O O Hf O O Hf O O O O O O O Hf Hf O O O O Hf O Hf O Hf Hf O O Hf Hf Hf O O Hf O O Hf O Hf O O O O Hf O Hf O O O O O O Hg Cs Hg O Hg Cs Hg Cs O Cs O O", "tags": "01110001101101101001010101101101101111000100010111111011000110001001110122111111122221211221121121211211112212212122222112221121222221112211212111111111111111", "positions_angstrom": [[1.367, 3.552, 9.489], [1.202, 5.675, 11.093], [6.756, 5.069, 10.007], [4.839, 5.106, 13.064], [2.68, 0.043, 7.694], [1.785, 3.06, 7.993], [7.221, 2.867, 6.378], [4.962, 10.368, 12.762], [9.18, 10.216, 11.256], [1.906, 1.447, 7.926], [7.118, 8.827, 11.957], [4.27, 8.934, 12.651], [5.672, 4.278, 9.081], [2.289, 1.119, 13.014], [5.087, 7.622, 13.172], [3.459, 10.0, 9.04], [3.018, 3.497, 13.731], [0.466, 3.497, 7.067], [2.461, 7.602, 9.019], [1.725, 2.602, 13.327], [6.526, 1.433, 5.976], [1.76, 10.188, 13.536], [8.234, 2.994, 7.73], [7.593, 10.042, 11.013], [9.153, 5.465, 7.0], [5.754, 6.311, 12.466], [7.83, 2.197, 14.727], [6.089, 9.77, 7.21], [6.941, 0.958, 11.496], [5.882, 1.184, 12.682], [8.081, 5.749, 9.318], [10.358, 9.135, 11.239], [1.018, 3.21, 12.028], [5.876, 3.805, 6.59], [0.762, 2.584, 14.606], [9.955, 7.591, 11.567], [5.877, 6.192, 10.861], [1.721, 4.161, 10.903], [10.291, 7.312, 8.313], [7.688, 7.738, 7.788], [4.943, 3.433, 7.901], [9.088, 1.155, 14.591], [8.811, 6.591, 8.121], [9.366, 3.856, 6.847], [3.839, 0.305, 6.546], [3.746, 8.526, 11.187], [5.399, 0.698, 6.943], [3.326, 4.084, 11.161], [9.54, 5.135, 12.416], [7.205, 5.951, 13.122], [3.006, 9.154, 13.682], [0.169, 6.272, 12.201], [8.046, 4.628, 12.6], [5.242, 8.067, 9.0], [7.367, 4.127, 11.212], [0.844, 6.47, 13.632], [3.756, 8.474, 9.572], [8.5, 3.417, 5.458], [6.584, 8.789, 8.378], [5.042, 2.513, 12.348], [8.458, 7.819, 15.587], [1.533, 9.385, 7.397], [3.312, 3.668, 7.691], [7.314, 9.8, 9.427], [6.54, 1.38, 14.161], [0.505, 9.265, 9.79], [5.182, 1.82, 8.133], [0.039, 1.278, 15.313], [7.742, 2.691, 16.254], [4.103, 3.787, 12.545], [1.046, 8.33, 8.576], [0.829, 9.541, 12.44], [8.359, 9.578, 24.008], [4.861, 0.513, 25.535], [5.046, 1.618, 21.209], [8.722, 1.912, 17.97], [3.21, 8.695, 19.365], [4.672, 5.204, 20.278], [8.376, 9.393, 21.919], [4.866, 4.054, 21.924], [10.108, 2.643, 21.411], [10.107, 5.446, 23.726], [1.355, 4.326, 24.012], [3.109, 0.19, 23.723], [3.108, 5.437, 23.717], [1.555, 5.757, 18.081], [10.109, 0.195, 23.715], [4.817, 9.363, 21.911], [1.277, 5.04, 20.022], [6.609, 6.913, 25.108], [1.357, 0.512, 25.536], [2.757, 6.391, 20.483], [3.262, 8.208, 21.321], [1.354, 2.954, 25.486], [8.446, 4.112, 21.836], [8.261, 6.318, 18.346], [4.854, 2.955, 25.49], [8.473, 5.401, 20.09], [3.107, 2.911, 23.53], [5.086, 6.938, 21.161], [6.639, 2.781, 21.326], [8.356, 5.765, 25.542], [3.084, 3.872, 19.911], [1.15, 4.152, 21.834], [1.389, 8.892, 21.81], [1.282, 1.568, 21.647], [10.108, 8.168, 23.529], [6.608, 8.166, 23.525], [6.543, 8.268, 21.436], [10.109, 6.916, 25.114], [4.858, 5.764, 25.531], [8.296, 0.057, 17.894], [10.109, 2.919, 23.528], [6.577, 4.491, 19.982], [3.109, 6.91, 25.105], [3.108, 8.163, 23.521], [10.11, 1.662, 25.11], [6.61, 0.194, 23.718], [6.609, 1.66, 25.113], [3.16, 2.307, 21.252], [8.309, 1.532, 21.727], [8.36, 0.512, 25.536], [1.358, 9.577, 24.007], [3.109, 1.66, 25.114], [10.001, 8.108, 21.428], [4.533, 5.876, 18.362], [8.358, 8.207, 25.481], [3.023, 7.069, 18.21], [4.858, 8.205, 25.479], [8.36, 2.954, 25.483], [4.858, 4.322, 24.011], [6.609, 5.441, 23.72], [8.359, 4.329, 24.013], [3.402, 7.707, 16.364], [9.989, 4.004, 19.6], [8.11, 6.963, 21.285], [1.36, 8.206, 25.48], [4.86, 9.576, 24.007], [6.824, 9.336, 19.813], [8.313, 0.151, 20.22], [1.36, 5.764, 25.537], [9.968, 9.352, 19.842], [6.603, 2.915, 23.532], [9.841, 1.489, 19.631], [7.275, 1.931, 19.426], [0.964, 10.467, 14.929], [7.894, 8.564, 13.863], [9.89, 5.288, 16.083], [8.394, 8.369, 17.784], [8.014, 3.499, 13.75], [1.273, 0.023, 19.577], [2.757, 3.024, 17.158], [2.205, 7.09, 14.937], [6.226, 5.75, 16.156], [10.481, 1.662, 16.847], [5.081, 0.125, 18.029], [2.894, 1.241, 19.51], [10.42, 6.448, 20.469]]}, "structure_after_r2SCAN": {"cell_angstrom": [10.5, 10.5, 31.0], "elements": "O O Si O Si Si Si O O O O Si O O O O O O O Si O Si O Si O Si Si O O Si O Si O O O O O Si O O Si O Si Si O O Si O O O O Si Si O O O Si O Si O O O O O O O O Si O Si Si O Hf O O Hf O Hf O O Hf O Hf O O O O O Hf Hf O O Hf O O O O Hf O O Hf O O O O O O O Hf Hf O O O O Hf O Hf O Hf Hf O O Hf Hf Hf O O Hf O O Hf O Hf O O O O Hf O Hf O O O O O O Hg Cs Hg O Hg Cs Hg Cs O Cs O O", "tags": "01110001101101101001010101101101101111000100010111111011000110001001110122111111122221211221121121211211112212212122222112221121222221112211212111111111111111", "positions_angstrom": [[1.367, 3.552, 9.489], [1.196, 5.598, 11.15], [6.766, 5.043, 10.022], [4.779, 5.036, 13.058], [2.68, 0.043, 7.694], [1.785, 3.06, 7.993], [7.221, 2.867, 6.378], [4.925, 10.298, 12.748], [9.184, 10.162, 11.273], [1.906, 1.447, 7.926], [7.118, 8.761, 11.938], [4.256, 8.854, 12.663], [5.672, 4.278, 9.081], [2.252, 0.986, 13.014], [5.09, 7.55, 13.156], [3.459, 10.0, 9.04], [2.987, 3.376, 13.736], [0.466, 3.497, 7.067], [2.461, 7.602, 9.019], [1.696, 2.466, 13.35], [6.526, 1.433, 5.976], [1.74, 10.046, 13.54], [8.234, 2.994, 7.73], [7.598, 9.992, 11.03], [9.153, 5.465, 7.0], [5.735, 6.218, 12.489], [7.814, 2.053, 14.736], [6.089, 9.77, 7.21], [6.93, 0.898, 11.51], [5.861, 1.103, 12.691], [8.081, 5.749, 9.318], [10.34, 9.061, 11.23], [1.002, 3.102, 12.044], [5.876, 3.805, 6.59], [0.745, 2.411, 14.638], [9.904, 7.506, 11.451], [5.881, 6.142, 10.879], [1.7, 4.083, 10.945], [10.291, 7.312, 8.313], [7.688, 7.738, 7.788], [4.943, 3.433, 7.901], [9.067, 1.02, 14.512], [8.811, 6.591, 8.121], [9.366, 3.856, 6.847], [3.839, 0.305, 6.546], [3.734, 8.49, 11.18], [5.399, 0.698, 6.943], [3.304, 3.984, 11.171], [9.501, 5.046, 12.382], [7.167, 5.812, 13.146], [3.001, 9.032, 13.709], [0.094, 6.218, 12.181], [8.022, 4.509, 12.61], [5.242, 8.067, 9.0], [7.364, 4.057, 11.187], [0.683, 6.551, 13.612], [3.756, 8.474, 9.572], [8.5, 3.417, 5.458], [6.584, 8.789, 8.378], [5.041, 2.446, 12.355], [8.348, 7.603, 15.561], [1.533, 9.385, 7.397], [3.312, 3.668, 7.691], [7.314, 9.8, 9.427], [6.498, 1.274, 14.173], [0.505, 9.265, 9.79], [5.182, 1.82, 8.133], [-0.018, 1.099, 15.315], [7.729, 2.476, 16.273], [4.073, 3.694, 12.562], [1.046, 8.33, 8.576], [0.846, 9.379, 12.421], [8.092, 9.012, 24.002], [4.594, -0.052, 25.529], [4.804, 1.1, 21.15], [8.602, 1.524, 18.032], [2.983, 8.18, 19.394], [4.417, 4.675, 20.292], [8.114, 8.868, 21.898], [4.596, 3.508, 21.908], [9.874, 2.1, 21.43], [9.839, 4.88, 23.72], [1.087, 3.761, 24.006], [2.842, -0.376, 23.717], [2.84, 4.872, 23.711], [1.331, 5.263, 18.054], [9.842, -0.371, 23.709], [4.553, 8.825, 21.897], [1.003, 4.5, 19.977], [6.342, 6.348, 25.102], [1.09, -0.054, 25.53], [2.498, 5.858, 20.443], [3.004, 7.653, 21.342], [1.087, 2.388, 25.48], [8.203, 3.588, 21.805], [8.043, 5.899, 18.343], [4.586, 2.39, 25.484], [8.21, 4.885, 20.073], [2.839, 2.346, 23.524], [4.832, 6.408, 21.166], [6.394, 2.256, 21.308], [8.089, 5.2, 25.536], [2.823, 3.356, 19.901], [0.883, 3.614, 21.793], [1.12, 8.338, 21.802], [1.042, 1.028, 21.663], [9.84, 7.603, 23.523], [6.34, 7.601, 23.519], [6.282, 7.761, 21.424], [9.841, 6.35, 25.108], [4.591, 5.198, 25.525], [8.182, -0.348, 17.856], [9.842, 2.353, 23.522], [6.323, 3.984, 19.97], [2.842, 6.345, 25.099], [2.841, 7.598, 23.515], [9.842, 1.096, 25.104], [6.342, -0.371, 23.712], [6.342, 1.094, 25.107], [2.908, 1.792, 21.248], [8.05, 0.998, 21.714], [8.092, -0.053, 25.53], [1.091, 9.012, 24.001], [2.841, 1.095, 25.108], [9.728, 7.564, 21.429], [4.308, 5.347, 18.356], [8.09, 7.642, 25.475], [2.809, 6.554, 18.25], [4.59, 7.64, 25.473], [8.093, 2.388, 25.477], [4.59, 3.757, 24.005], [6.342, 4.876, 23.714], [8.091, 3.764, 24.007], [3.283, 7.281, 16.433], [9.702, 3.469, 19.492], [7.835, 6.442, 21.254], [1.093, 7.64, 25.474], [4.592, 9.011, 24.001], [6.597, 8.812, 19.772], [8.077, -0.362, 20.193], [1.093, 5.199, 25.531], [9.718, 8.8, 19.829], [6.336, 2.35, 23.526], [9.648, 0.951, 19.668], [7.08, 1.454, 19.402], [0.919, 10.298, 14.918], [7.864, 8.413, 13.862], [9.757, 5.045, 16.087], [8.218, 7.95, 17.841], [7.994, 3.363, 13.742], [1.043, -0.534, 19.585], [2.756, 2.588, 17.182], [2.074, 6.895, 14.968], [6.05, 5.5, 16.18], [10.365, 1.397, 16.857], [4.824, -0.356, 18.107], [2.623, 0.746, 19.504], [10.16, 5.884, 20.5]]}, "run_times": ["melt and quench of 2 cells with the learned potential PET-MAD, 64 runs (158 atoms): 2,548 to 8,130 s each on 4 vCPUs (AMD EPYC, Intel Xeon).", "r²SCAN relaxation, 119 runs (158 atoms): 164 to 1,508 s each on 16 vCPUs (AMD EPYC, Intel Xeon).", "HSE06 single point, 3 runs (158 atoms): 474 to 675 s each on 16 vCPUs (AMD EPYC)."]}